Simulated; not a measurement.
{"formula": "SiP2O7", "space_group": "Pa-3", "property": "the electronic and static permittivities, Born charges and optical vibrations at Γ", "method": {"name": "the dielectric response, starting from the crystal as relaxed in PBEsol", "program": "our DFT code", "run_in": "PBEsol", "as_run": ["Our DFT code calculated the response to a field and the vibrations at Γ by perturbation theory in PBEsol, for the relaxed crystal."], "by_quantity": ["birefringence: PBEsol, of the electrons alone, at long wavelengths; in size", "refractive index: PBEsol, of the electrons alone, at long wavelengths"], "in_general": "Perturbation theory gives the electronic permittivity and, except in most magnets, the Born charges. Where it can't take the ground state's functional, another stands in. Harmonic vibrations give the ions' part. Against measurements, r²SCAN's electronic permittivity was typically 5% off (HSE06's 2%), at worst 31% high or 66% low, and the top frequency 3%. Across 120 crystals, r²SCAN's static permittivity was typically 4% off below 20, and 21% above. Our DFT code gives the electrons' response and force constants. A repeat uses VASP. Our own scripts take slopes where runs give only forces or Berry phases, impose symmetry and sum rules, find the modes, and apply Gonze and Lee's formulas.", "caveats": ["This is the small average cell, with straight P–O–P links. The real cubic crystal has a cell 27 times as large, in which most are bent."]}, "notes": ["Our DFT code calculated the response to a field and the vibrations at Γ by perturbation theory in PBEsol, for the relaxed crystal."], "values": {"electronic_permittivity": 2.72, "static_permittivity": 6.9, "refractive_index": 1.65, "birefringence": 0, "lowest_optical_vibration_at_Γ_in_cm⁻¹": 91, "highest_vibration_at_Γ_without_the_longitudinal_shift_in_cm⁻¹": 1327, "highest_vibration_at_Γ_with_the_longitudinal_shift_in_cm⁻¹": 1327}, "structure": {"cell": {"a": 7.69}, "sites": [["Si", "4a", 0, 0, 0], ["P", "8c", 0.3805, 0.3805, 0.3805], ["O", "4b", 0.5, 0.5, 0.5], ["O", "24d", 0.061, 0.694, 0.3969]], "relaxed_in": "PBEsol", "starting_structure": "a calculated one from the Materials Project"}, "notes_on_the_results": {"notes": ["Electronic permittivity ε∞, with the ions held: 2.72. Well below the gap and above the vibrations, the mean gives a refractive index of 1.650.", "Born charges in e, as means over directions: Si +4.60, P +3.90, O1 −1.93 (principal values −4.04, −0.87 and −0.87), O2 −1.75 (principal values −3.10, −1.09 and −1.04).", "Static permittivity, with the ions free and the cell held: 6.86. Of the 4.14 that the ions add to the mean, 1.72 comes from the vibration at 419 cm⁻¹ (kinetic energy 58% O and 34% Si), 1.25 from that at 425 cm⁻¹ (65% O, 18% Si and 17% P) and 0.36 from that at 1173 cm⁻¹ (69% O and 29% P). The polar vibrations' mean frequency, weighted by what each adds and taken over inverse squares, is 412 cm⁻¹. That leaves out those under 132 cm⁻¹, which together add only 0.05.", "Optical vibrations at Γ, without the longitudinal shift, run from 91 to 1327 cm⁻¹, and number 117. The lowest one's kinetic energy is 85% O, and the highest one's 69% O and 31% P. With the field that a long polar wave brings, the polar vibrations reach 1315 cm⁻¹ at most, so the highest frequency is still the 1327 of one that isn't polar."]}, "run_times": {"this_calculation": ["Our DFT code, PBEsol DFPT Γ-point phonons, permittivity and Born charges with their ground state (40 atoms, 3×3×3 k-mesh, 3×3×3 k-mesh for the density and further k-points of its own for the field's response): 75 s on 16 vCPUs (Intel Xeon)."]}}